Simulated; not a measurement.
{"formula": "MgSb2S4", "space_group": "C2/m", "property": "lattice thermal conductivity", "of": {"temperature_K": 300}, "method": {"name": "the phonons' Boltzmann equation with three-phonon, four-phonon and isotope scattering, and wave-like tunnelling between branches, on forces from r²SCAN+rVV10", "program": "The DFT code, phono3py 4.13 and FourPhonon 1.3, with our own scripts for the force constants", "known_error": "In our test of r²SCAN+rVV10 near 300 K on 14 crystals of layers or chains, and none of molecules, it was typically a factor of 1.4 from the measured value, and mostly too high."}, "notes": ["The crystal is taken as perfectly ordered, and any mixing of its elements on one kind of site, as in a solid solution, would usually lower the conductivity, and greatly if their masses differ widely.", "The conductivity is a mean over directions, for the perfect lattice as it is at 0 K, whether or not that survives to this temperature.", "The force constants were fitted to the forces in 206 randomly displaced supercells, with Born charges found by perturbation theory with r²SCAN.", "Across weak bonds the value is the least sure: in three layered crystals, other random supercells moved it by 11 to 24%, and the ratio of the best direction to the worst by up to 37%.", "The strongest bonds set the cubic forces' share, which says little of a loosely held atom.", "The carriers' medians are weighted by the heat that each mode carries, and that of the free path needn't be the product of the other two. These medians follow whichever modes still carry the heat, so more scattering can raise them.", "The carriers' speed along a direction is only its part that way, and the figures that name no direction are of the mean.", "Branches are counted from the lowest at each wavevector.", "The phonons' mesh has 1,710 wavevectors, and a listed mode's share of the heat is that of all its equivalent wavevectors together. The modes nearest Γ also stand for the longer waves that the mesh misses, so their shares, and those of the lowest frequencies, depend on the mesh.", "Tunnelling between branches is in the conductivity, and is left out of the shares of the heat and of the medians.", "An element's sites are numbered in the order in which the structure lists them.", "Wavevectors q are in the reciprocal axes of the conventional cell.", "The values leave out spin–orbit coupling.", "The remaining notes are on the crystal's structure and ground state.", "The gap in r²SCAN+rVV10 is typically 20 to 30% too narrow, by our tests."], "structure": {"cell": {"a": 12.53, "b": 3.787, "c": 8.035, "beta": 108.56}, "sites": [["Mg", "2a", 0, 0, 0], ["Sb", "4i", 0.2471, 0, 0.7596], ["S", "4i", 0.1374, 0, 0.3163], ["S", "4i", 0.377, 0, 0.0636]], "relaxed_in": "r²SCAN+rVV10", "starting_structure": "a guess, made by putting other elements into another crystal's structure, and relaxing or resizing it with learned potentials"}, "values": {"conductivity_W_per_m_K": 3.2, "conductivity_by_axis_W_per_m_K": {"a": 2.1, "b": 6.3, "c": 1.4}, "principal_conductivities_W_per_m_K": [1.3, 2.1, 6.3], "isotopically_pure_conductivity_W_per_m_K": 3.2, "conductivity_in_100_nm_grains_W_per_m_K": 2.4, "conductivity_by_axis_within_one_100_nm_grain_W_per_m_K": {"a": 1.4, "b": 4.8, "c": 0.97}, "frequency_below_which_heat_is_carried_in_100_nm_grains_cm-1": {"50%": 54, "90%": 170}, "percent_of_heat_by_the_lowest_three_branches_in_100_nm_grains": 63, "lattice_thermal_diffusivity_mm2_per_s": 2.2, "isochoric_heat_capacity_MJ_per_m3_K": 1.47, "heat_carriers": {"median_free_path_nm": 25, "median_speed_km_per_s": 2.2, "median_lifetime_ps": 11, "percent_of_heat_capacity_that_carries_half_the_heat": 1.9}, "heat_carriers_along_the_best_direction": {"median_speed_km_per_s": 2.0, "median_lifetime_ps": 8.1, "percent_of_heat_capacity_that_carries_half_the_heat": 2.0}, "heat_carriers_along_the_worst_direction": {"median_speed_km_per_s": 1.2, "median_lifetime_ps": 18, "percent_of_heat_capacity_that_carries_half_the_heat": 0.44}, "frequency_below_which_heat_is_carried_cm-1": {"50%": 42, "90%": 137}, "percent_of_heat_by_frequency_cm-1": {"0 to 25": 26, "25 to 50": 33, "50 to 75": 16, "75 to 100": 10, "100 to 125": 4, "125 to 150": 2, "150 to 175": 2, "175 to 200": 2, "200 to 225": 1, "over 225": 4}, "percent_of_heat_by_branch": {"1": 24, "2": 22, "3": 25, "4": 7, "5": 5, "6": 3, "7 to 21": 13}, "modes_that_carry_the_most_heat": [{"branch": 3, "at": "q = (0, 1/19, 1/9)", "equivalent_wavevectors": 4, "frequency_cm-1": 25, "speed_km_per_s": 4.2, "lifetime_ps": 53, "percent_of_heat": 2.6}, {"branch": 3, "at": "q = (0, 1/19, 0)", "equivalent_wavevectors": 2, "frequency_cm-1": 23, "speed_km_per_s": 4.8, "lifetime_ps": 68, "percent_of_heat": 2.4}, {"branch": 3, "at": "q = (1/5, 0, 0)", "equivalent_wavevectors": 2, "frequency_cm-1": 18, "speed_km_per_s": 3.1, "lifetime_ps": 72, "percent_of_heat": 1.3}, {"branch": 2, "at": "q = (1/5, 1/19, −1/9)", "equivalent_wavevectors": 4, "frequency_cm-1": 17, "speed_km_per_s": 2.2, "lifetime_ps": 92, "percent_of_heat": 1.3}, {"branch": 3, "at": "q = (1/5, 1/19, 0)", "equivalent_wavevectors": 4, "frequency_cm-1": 31, "speed_km_per_s": 4.3, "lifetime_ps": 19, "percent_of_heat": 1.0}, {"branch": 2, "at": "q = (1/5, 1/19, 0)", "equivalent_wavevectors": 4, "frequency_cm-1": 16, "speed_km_per_s": 2.2, "lifetime_ps": 69, "percent_of_heat": 1.0}, {"branch": 3, "at": "q = (1/5, 0, −1/9)", "equivalent_wavevectors": 2, "frequency_cm-1": 19, "speed_km_per_s": 3.2, "lifetime_ps": 52, "percent_of_heat": 1.0}, {"branch": 3, "at": "q = (1/5, 1/19, −1/9)", "equivalent_wavevectors": 4, "frequency_cm-1": 31, "speed_km_per_s": 4.3, "lifetime_ps": 17, "percent_of_heat": 0.9}], "heat_capacity_weighted_anharmonic_linewidth_percent_of_frequency": 2.6, "cubic_forces_at_classical_thermal_displacements_percent_of_harmonic": 18, "four_phonon_percent_of_heat_carrying_phonons_scattering": 6, "tunnelling_percent_of_conductivity": 5}, "ground_state": {"method": "r²SCAN+rVV10", "program": "dft", "energy_above_hull_meV_per_atom": 9, "magnetic_order": "none"}, "notes_on_the_results": {"notes": ["The direction of the lowest principal value lies 2° from the normal to a and b.", "The conductivity would be 7% higher without four-phonon scattering, and 5% lower in the relaxation-time approximation.", "Our own correction for the longest sound waves, which phono3py's mesh samples poorly, gives 8% of the conductivity.", "The grains' walls are taken to scatter every phonon. The conductivity in grains includes 0.17 W/(m K) of tunnelling, which was calculated again with the walls' scattering added to the modes' widths. The values by axis within one grain include tunnelling.", "Tunnelling isn't calculated again for the mean values without four-phonon scattering and with one isotope of each element, but is held at 0.17 W/(m K).", "By the fitted force constants, the lowest optical mode at Γ is 58 cm⁻¹, moving the atoms mostly along b, with 92% of its kinetic energy on Sb; and the lowest mode of the waves that double the cell, at q = (0, 0, 1/2), is 19 cm⁻¹, moving the atoms mostly along a, with 60% of its kinetic energy on Sb and 34% on S (19% on S2 and 15% on S1). Under 40 cm⁻¹ the fit can be off by tens of cm⁻¹, and can hide a weak instability. A mode can be low because its atoms are heavy, so these shares needn't show which atom is held most loosely.", "A separate calculation of its harmonic spectrum, by frozen waves, found no imaginary mode at its own wavevectors."]}, "run_times": {"this_property": ["Drawing of randomly displaced supercells: 1 s on 4 vCPUs (Intel Xeon).", "r²SCAN+rVV10 single point, 126 runs: from 6 s (35 atoms, 6 k-points) to 18 s (35 atoms, 18 k-points) on 16 vCPUs (AMD EPYC), summing to 20 min.", "r²SCAN+rVV10 single point, 84 runs: from 9 s (21 atoms, 2×2×2 k-mesh) to 19 s (28 atoms, 2×2×2 k-mesh) on 4 vCPUs (AMD EPYC), summing to 20 min.", "r²SCAN DFPT permittivity and Born charges with their ground state (7 atoms, 108 k-points, further k-points of its own for the field's response): 15 s on 16 vCPUs (AMD EPYC).", "phono3py and FourPhonon, phonon Boltzmann transport with three-phonon scattering and randomly sampled four-phonon processes, after a fit of force constants to given forces (7 atoms, 1,710 three-phonon q-points): 5.2 min on 16 vCPUs (Intel Xeon).", "Together these used 8.0 vCPU-hours."]}}